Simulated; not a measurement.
{"formula": "Ba3Al2S6", "space_group": "C2/c", "property": "band gap under pressure", "method": {"name": "r²SCAN+rVV10, from cells of slightly less and more volume with the shape and atoms relaxed, at 0 K", "program": "dft", "known_error": "In our tests of r²SCAN on nine mostly stiff crystals without moments, the gap's dE/d ln V was on average 1.0 eV from the measured one and its dE/dP 7 meV per GPa, though a soft crystal's error per GPa can be many times that."}, "notes": ["The remaining notes are on the crystal's structure and ground state.", "The gap in r²SCAN+rVV10 is typically 20 to 30% too narrow, by our tests."], "structure": {"cell": {"a": 9.053, "b": 14.452, "c": 8.983, "beta": 91.94}, "sites": [["Ba", "4e", 0, 0.0358, 0.25], ["Ba", "8f", 0.0987, 0.3627, 0.01], ["Al", "8f", 0.1831, 0.1652, 0.5672], ["S", "8f", 0.0587, 0.1433, 0.9565], ["S", "8f", 0.1833, 0.4503, 0.3366], ["S", "8f", 0.2273, 0.3069, 0.6675]], "relaxed_in": "r²SCAN+rVV10", "starting_structure": "a guess, made by putting other elements into another crystal's structure, and relaxing or resizing it with learned potentials"}, "values": {"gap_slope_with_pressure_meV_per_GPa": -66.1, "gap_slope_with_log_volume_eV": 2.56, "least_direct_gap_slope_with_log_volume_eV": 2.54, "hydrostatic_bulk_modulus_GPa": 38.8}, "ground_state": {"method": "r²SCAN+rVV10", "program": "dft", "energy_above_hull_meV_per_atom": 3, "band_gap_eV": 3.38, "magnetic_order": "none"}, "notes_on_the_results": {"notes": ["With 2% less and more volume (steps of 0.02 in ln V), and the shape and atoms relaxed, the pressure changes by +0.81 and −0.74 GPa, which is a bulk modulus of 38.8 GPa. Each 1% of volume changes a by 0.25%, b by 0.26% and c by 0.49%, and the angles too.", "The r²SCAN+rVV10 gap changes by −53 meV when squeezed and by +49 meV when stretched, so dE/d ln V is 2.56 eV and dE/dP is −66.1 meV per GPa.", "The least direct gap changes by −53 meV when squeezed and by +49 meV when stretched, so its dE/d ln V is 2.54 eV and its dE/dP is −65.4 meV per GPa."]}, "run_times": {"this_property": ["r²SCAN+rVV10 relaxation in a fixed cell, 7 runs (22 atoms, 72 k-points): from 13 s (2 steps) to 35 s (5 steps) on 16 vCPUs (AMD EPYC), summing to 2.9 min.", "r²SCAN+rVV10 single point with band energies, 3 runs (22 atoms, 16 k-points, bands at 28 k-points): 11 to 14 s each on 16 vCPUs (AMD EPYC), summing to 37 s.", "Together these used 57 vCPU-minutes."]}}